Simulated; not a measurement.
{"material": "amorphous In₉₄W₆ oxide", "family": "amorphous oxide semiconductors", "design": {"base": "In", "second": "W", "second_percent": 6, "third": null, "third_percent": 0, "fourth": null, "fourth_percent": 0}, "nominal_atomic_percent": {"In": 36.29, "O": 61.39, "W": 2.32}, "method": "The learned potential PET-MAD-S 1.6 cooled 6 melts of about 99 atoms (starting temperature 3100 to 3500 K) at 69 to 220 K/ps, with its pressure corrected to DFT's, to 45% of their starting temperature, and then to 300 K in a few ps. r²SCAN+rVV10 then relaxed each glass's atoms and volume at 0 K. Springs kept the hot anions from pairing. So fast a quench leaves more disorder than a real glass has, and the composition may really crystallise or unmix. VASP then calculated the cells in r²SCAN+rVV10 at one k-point, without spin. A cell counts as relaxed if no force is over 0.15 eV/Å. A learned potential proposes how the ions follow a strain or a field, and directions in which it slides are pinned. That can leave one cell's modulus a fifth too high. The moduli are Voigt's averages, an upper bound. Neighbours are counted within 1.32 times the cation's usual distance to its three nearest anions, and their means are over the cations. The mean bond length averages each kind of bond's median. The formation energy is from the elements' crystals and molecules, whose runs had their own cutoff and k-meshes, with no correction. The electrons' responses are plain r²SCAN's. ε∞ is from our DFT code, by perturbation theory on a 3×3×3 mesh, with the cells as VASP had relaxed them. The ions' part of κ is VASP's, with Born charges from a finite field at one k-point. The spectrum is VASP's, of independent electrons on a 3×3×3 mesh, with the empty bands raised by HSE06's shift. Tauc's line is fitted where α is 30,000 to 200,000 per cm, and no gap is given where it ends well below the cells' lowest transitions. The index is at 633 nm, from our DFT code's ε∞, with that spectrum's dispersion.", "check_against_measurements": {"summary": "Against measurements on dense films and bulk glasses of oxides and oxynitrides, this method's mean error, and its root-mean-square error in a change, were: density 1% low and 5% (45 cases); Young's modulus 18% low and 21% (29 cases); index 1% high and 3% (34 cases); dielectric constant κ 3% low and 37% (76 cases); Tauc gap 13% low and 23% (31 cases, and 1 with no value). Over amorphous materials of all sorts, they were 1% high and 2% for 50 bond lengths, and 1% high and 13% for 53 coordination numbers. No formation energy or thermal conductivity was compared. Those cases had ε∞ from VASP's finite field at one k-point, so the index and κ with our DFT code's ε∞ haven't been compared with measurements.", "properties": {"density": {"bar": "met", "least_change_taken_as_resolved": "12%"}, "Young's modulus": {"bar": "missed, with an error in a change of 21% (23% among films), against a bar of 11% and 64% for predicting no change", "least_change_taken_as_resolved": "26%"}, "refractive index": {"bar": "missed, with an error in a change of 4.1% among films, against a bar of 3.5% and 19% for predicting no change", "least_change_taken_as_resolved": "7%"}, "dielectric constant κ": {"bar": "missed, with an error in a change of 37% (45% among films), against a bar of 15% and 90% for predicting no change", "least_change_taken_as_resolved": "57%"}, "mean bond length": {"bar": "missed, with an error in a change of 2.7% among films, against a bar of 2% and 22% for predicting no change", "least_change_taken_as_resolved": "4%"}, "mean coordination number": {"bar": "missed, with an error in a change of 13% (15% among films), against a bar of 10% and 69% for predicting no change", "least_change_taken_as_resolved": "17%"}}}, "density_g_per_cm3": {"mean": 6.946, "standard_error": 0.038, "cells": 6}, "youngs_modulus_gpa": {"mean": 103.861, "standard_error": 2.438, "cells": 6}, "refractive_index": {"mean": 2.19, "standard_error": 0.006, "cells": 4}, "static_dielectric_constant": {"mean": 16.185, "standard_error": 0.187, "cells": 4}, "mean_coordination": {"mean": 5.639, "standard_error": 0.021, "cells": 6}, "mean_bond_length_angstrom": {"mean": 2.145, "standard_error": 0.002, "cells": 6}, "formation_energy_ev_per_atom": {"mean": -1.832, "standard_error": 0.006, "cells": 6}, "reuss_lower_bound_on_youngs_modulus_gpa": 93.793, "neighbours": {"In": {"O": {"number": 5.653, "median_distance_angstrom": 2.162}}, "O": {"In": {"number": 3.336, "median_distance_angstrom": 2.162}, "W": {"number": 0.208, "median_distance_angstrom": 1.881}}, "W": {"O": {"number": 5.429, "median_distance_angstrom": 1.881}}}, "notes_on_the_results": {"remarks": ["1 of the 6 melts showed Bragg peaks at first, and ended amorphous only when cooled again, faster.", "HSE06's highest filled and lowest empty levels at Γ, which may be a defect's, lie 2.39, 2.44, 2.45, 2.38 eV apart in the cells. It puts the six levels on each side of the gap 1.06 eV further apart, on average, than r²SCAN does.", "No Tauc gap is given, since the fitted line ends below the cells' lowest transitions.", "The cells' own indices are 2.206, 2.188, 2.185, 2.180, and those cells' mean density is 6.979 g/cm³."]}, "run_times": ["melt and quench on the learned potential PET-MAD-S 1.6, 2 runs (102 atoms): 2,861 to 2,880 s each on 16 vCPUs (Intel Xeon).", "r²SCAN response to a field in our DFT code, 4 runs (98 to 102 atoms): 31 to 33 s each on one H100."]}